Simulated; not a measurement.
{"formula": "ZnMo2O7", "space_group": "P2_1", "property": "relaxed structure and formation energy", "method": {"name": "r²SCAN", "program": "dft", "known_error": "On oxides and halides in our tests, it missed measured formation enthalpies by 0.07 eV per atom and volumes by 1% on average. Its competing phases and elements may have used any of our builds. Put on one zero, their energies agreed within 0.13 meV per atom in nine of ten, but about one magnetic run in fifty ended in another state."}, "notes": ["The hull is built from a list of measured and predicted phases of these elements, in the same method. Most of those were relaxed by a learned potential and then loosely by DFT, which in a few left the potential's cell as it was.", "In our tests the cohesive energies of 22 transition metals missed by 0.4 eV per atom on average, and a compound carries its elements' errors in proportion.", "A label such as Mo1 counts that element's sites, in the structure's order.", "The formation energy is relative to hcp Zn, bcc Mo and O₂ molecules.", "In a wide-gap oxide of Ti, V, Nb, Ta, Mo or W, the gap in r²SCAN is typically 0 to 15% below the measured edge of absorption, by our tests."], "caution": "Some of these results are doubtful; see the notes after them.", "structure": {"cell": {"a": 5.303, "b": 8.843, "c": 7.757, "beta": 84.76}, "sites": [["Zn", "2a", 0.148, 0, 0.3988], ["Mo", "2a", 0.3249, 0.4749, 0.8893], ["Mo", "2a", 0.3853, 0.6155, 0.3385], ["O", "2a", 0.0248, 0.5058, 0.8195], ["O", "2a", 0.1965, 0.4894, 0.4658], ["O", "2a", 0.2543, 0.7882, 0.409], ["O", "2a", 0.3099, 0.0889, 0.5983], ["O", "2a", 0.4023, 0.2853, 0.8654], ["O", "2a", 0.3266, 0.5333, 0.1191], ["O", "2a", 0.4558, 0.0772, 0.244]], "relaxed_in": "r²SCAN", "before_relaxation": {"source": "a calculated one from the Alexandria database", "space_group": "P2_1", "cell": {"a": 6.048, "b": 8.609, "c": 8.36, "beta": 99.99}, "sites": [["Zn", "2a", 0.2229, 0, 0.342], ["Mo", "2a", 0.3376, 0.4793, 0.8753], ["Mo", "2a", 0.3832, 0.5884, 0.3193], ["O", "2a", 0.0724, 0.5522, 0.7739], ["O", "2a", 0.2201, 0.461, 0.4066], ["O", "2a", 0.2545, 0.7739, 0.3323], ["O", "2a", 0.3432, 0.0777, 0.5561], ["O", "2a", 0.3586, 0.2819, 0.839], ["O", "2a", 0.3666, 0.5105, 0.1014], ["O", "2a", 0.4417, 0.0733, 0.2042]]}}, "values": {"formation_energy_eV_per_atom": -1.966, "energy_above_hull_meV_per_atom": 52, "cohesive_energy_eV_per_atom": 5.23, "band_gap_eV": 3.67, "gap_is_direct": true, "least_direct_gap_eV": 3.67, "density_g_per_cm3": 3.39, "volume_Å3_per_atom": 18.11, "magnetic_order": "none", "dimensions_of_bonding": 3, "is_polar": true, "nearest_neighbours_Å": {"Mo–O": 1.73, "Zn–O": 1.96}, "neighbours": {"Zn": "5 O at 1.96 to 2.05 Å [ZnO₅ square pyramid]", "Mo1": "4 O at 1.73 to 1.86 Å [MoO₄ tetrahedron]", "Mo2": "5 O (4 at 1.74 to 1.90 and 1 at 2.39 Å) [distorted MoO₅ trigonal bipyramid]", "O1, O2, O3, O4 and O7": "1 Mo at 1.74 to 1.75 Å and 1 Zn at 1.96 to 2.05 Å (Mo–O–Zn 129 to 159°)", "O5": "2 Mo at 1.73 and 2.39 Å (141° apart)", "O6": "2 Mo at 1.86 and 1.90 Å (169° apart)"}, "shortest_distances_of_other_pairs_Å": {"Zn–Mo": 3.42, "Mo–Mo": 3.74}, "lowest_mixture_of_other_formulas": [{"formula": "ZnMoO4", "space_group": "P2/c", "share_of_atoms": 0.6, "formation_energy_eV_per_atom": -1.983, "structure_is_from": "the Materials Project"}, {"formula": "MoO3", "space_group": "P2_1/c", "share_of_atoms": 0.4, "formation_energy_eV_per_atom": -2.069, "structure_is_from": "the Materials Project"}], "energy_above_that_mixture_meV_per_atom": 52}, "notes_on_the_results": {"notes": ["DFT reaches this structure both by itself and after a learned potential has taken the relaxation's first steps. No distortion of lower symmetry was looked for, except any that an order of spins or orbitals brings, so the crystal may be unstable against one.", "The crystal's relaxation moved far from the starting structure.", "Through its 5 O, Zn shares corners with 5 Mo. Through its 4 O, Mo1 shares corners with 2 Zn and 2 Mo (Mo–O–Mo 141 to 169°). Through its 5 O, Mo2 shares corners with 3 Zn and 2 Mo (Mo–O–Mo 141 to 169°).", "The ZnMoO₄ in the mixture lies 2 meV per atom below a measured form, which is in space group P-1 (COD 1528282).", "The MoO₃ in the mixture lies 28 meV per atom below a measured form, which is in space group Pnma (COD 9014987).", "Another structure of this formula, one from the Materials Project in space group P2_1 too but with its atoms arranged differently, lies 19 meV per atom above the crystal.", "No moments survive from a start with parallel spins.", "The band gap is direct, at the zone-boundary point k = (0.5, 0, 0). Here k is in the reciprocal axes of the conventional cell."]}, "run_times": {"relaxation_and_ground_state": ["The learned potential PET-MAD, first guess at the structure, which DFT may not use (20 atoms): 18 s on 4 vCPUs (Intel Xeon).", "r²SCAN single point, 3 runs (20 atoms): from 33 s (24 k-points, spin-polarised) to 55 s (120 k-points) on 4 vCPUs (Intel Xeon), summing to 2.4 min.", "r²SCAN relaxation, 3 runs (20 atoms): from 12 s (20 k-points, 2 steps) to 58 s (20 k-points, 13 steps) on 4 vCPUs, summing to 1.9 min.", "r²SCAN single point with band energies, 2 runs (20 atoms, 36 k-points): 23 s (bands at 6 k-points) and 37 s (bands at 78 k-points) on 4 vCPUs.", "Together these used 22 vCPU-minutes."]}}